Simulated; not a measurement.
{"formula": "Ta3FeRu2", "space_group": "Cmmm", "property": "Bader charges", "method": {"name": "r²SCAN, with Bader's analysis of the density", "program": "our DFT code", "known_error": "In our tests on over 100 crystals, our DFT code's and VASP's mean charges of an element differed by 0.01 e in the median, and by about 0.3 e at most, in perchlorates, where our DFT code's match a calculation with all the electrons."}, "notes": ["Sites are numbered by element in the order of the structure's list, and are given only where an element's atoms differ by 0.05 e or more.", "A Bader charge is not an oxidation state: in a salt it's usually smaller, and in an alloy it also counts how the atoms share the space.", "Our own script averages the atoms' charges, and gives any maximum of the density on a bond between two like atoms of a non-metal or metalloid to those atoms.", "Electrons between the atoms, as in an electride, count as an atom's unless the density has a maximum there.", "The values leave out spin–orbit coupling.", "The remaining notes are on the crystal's structure and ground state.", "r²SCAN puts the magnetic metals Cr, Fe and Co too low in energy beside many of their compounds, so one that has been made can seem unstable, most of all where that element is among its competing phases.", "r²SCAN can give a metal moments that are too large, or that the real one lacks, and can choose the wrong order."], "caution": "The crystal's structure or ground state is in some doubt; see the notes after the results.", "structure": {"cell": {"a": 4.396, "b": 13.212, "c": 6.344}, "sites": [["Ta", "4k", 0, 0, 0.2459], ["Ta", "8n", 0, 0.33, 0.24], ["Fe", "4i", 0, 0.1638, 0], ["Ru", "2b", 0.5, 0, 0], ["Ru", "2c", 0.5, 0, 0.5], ["Ru", "4j", 0, 0.1659, 0.5]], "relaxed_in": "r²SCAN", "starting_structure": "a calculated one from the Alexandria database"}, "values": {"mean_charges_e": {"Ta": 1.05, "Fe": -0.53, "Ru": -1.3}, "charges_of_unlike_sites_e": {"Ta1": 1.12, "Ta2": 1.01, "Ru1": -1.47, "Ru2": -1.16, "Ru3": -1.3}, "mean_basin_volumes_Å3": {"Ta": 14.0, "Fe": 13.3, "Ru": 18.4}}, "ground_state": {"method": "r²SCAN", "program": "our DFT code", "energy_above_hull_meV_per_atom": 23, "magnetic_order": "antiferromagnetic", "kind_of_order_is_decided_in_this_method": false}, "notes_on_the_results": {"notes": ["The remaining notes are on the crystal's structure and ground state.", "The magnetic order is undecided, since the lowest states are too close to rank with confidence."]}, "run_times": {"this_property": ["Our DFT code, r²SCAN single point with Bader charges (24 atoms, 270 k-points, spin-polarised): 2.8 min on 16 vCPUs (Intel Xeon)."]}}